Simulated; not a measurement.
{"formula": "YScIn2Te4", "space_group": "P2/m", "property": "plasma frequency and Fermi velocity", "method": {"name": "r²SCAN+rVV10", "program": "The DFT code and BoltzTraP2 26.3.1", "known_error": "In our tests on 28 metals, its plasma frequencies missed the measured ones by 13% in the median and were mostly too high, most of all in the magnets Fe and FeSn, at 1.7 and 2.6 times the measured."}, "notes": ["BoltzTraP2 interpolated the bands from 4632 irreducible k-points. The sums over the Fermi surface are at 300 K, without spin–orbit coupling. The plasma frequency is Drude's, unscreened. All electrons are taken to have one mean free path λ, which isn't calculated. Correlations that make electrons heavier are left out."], "caution": "Some of these results are doubtful; see the notes after them.", "structure": {"cell": {"a": 7.435, "b": 4.287, "c": 8.314, "beta": 107.25}, "sites": [["Y", "1a", 0, 0, 0], ["Sc", "1e", 0.5, 0.5, 0], ["In", "1f", 0, 0.5, 0.5], ["In", "1g", 0.5, 0, 0.5], ["Te", "2m", 0.2725, 0, 0.786], ["Te", "2n", 0.2504, 0.5, 0.2202]], "relaxed_in": "r²SCAN+rVV10", "starting_structure": "a calculated one from the Alexandria database"}, "values": {"plasma_frequency_eV": 0.83, "rms_fermi_velocity_1e5_m_per_s": 3.2, "resistivity_times_mean_free_path_1e-16_ohm_m2": 305, "lowest_plasma_frequency_eV": 0.81, "highest_plasma_frequency_eV": 0.85, "resistivity_times_mean_free_path_along_best_axis_1e-16_ohm_m2": 243, "resistivity_times_mean_free_path_along_worst_axis_1e-16_ohm_m2": 485}, "ground_state": {"method": "r²SCAN+rVV10", "program": "dft", "energy_above_hull_meV_per_atom": 27, "magnetic_order": "none"}, "notes_on_the_results": {"notes": ["The plasma frequency is 0.85 eV normal to the ab plane, 0.84 along a and 0.81 along b, with a root mean square of 0.83. On their own k-mesh, these sums have 0.082 states per eV and atom at the Fermi level.", "The resistivity times λ is 243 × 10⁻¹⁶ Ω m² along a, 274 along b and 485 normal to the ab plane, with a harmonic mean of 305.", "In this method it has few carriers, whose number rests on a slight overlap of the bands, so these figures are only rough.", "The remaining notes are on the crystal's structure and ground state.", "The ground state's bands, in r²SCAN+rVV10, touch or overlap only slightly, and that functional can close a real gap."]}, "run_times": {"this_property": ["r²SCAN+rVV10 single point with band energies, 11 runs (8 atoms, 168 k-points): from 10 s (bands at 88 k-points) to 41 s (bands at 1,544 k-points) on 16 vCPUs (AMD EPYC), summing to 4.8 min.", "BoltzTraP2, band interpolation and Boltzmann transport, 4 runs (8 atoms, 3 bands): from 3 s (88 irreducible k-points) to 11 s (1,666 irreducible k-points) on 4 vCPUs (Intel Xeon), summing to 20 s.", "BoltzTraP2, band interpolation and Boltzmann transport (8 atoms, 3 bands, 4,632 irreducible k-points): 87 s on 32 vCPUs (AMD EPYC).", "Together these used 2.1 vCPU-hours."]}}